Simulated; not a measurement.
{"formula": "RbLiHg2F8", "space_group": "P-1", "property": "orbital make-up of the electronic states", "method": {"name": "r²SCAN, with Löwdin's projections of the states", "program": "our DFT code", "known_error": "In our tests on 61 crystals, our DFT code and VASP agreed within 0.05 eV on a centre and 1 point on a share nine times in ten, but another choice of orbitals often changes a share by 10 to 60% of itself, and typically moves a centre by 0.1 eV, or by 0.3 for an early metal's d and 0.7 for a metal's p."}, "notes": ["Our DFT code projects the states on free atoms' orbitals, made orthogonal by Löwdin's method, and our own script averages over energy, so counts and shares are approximate.", "A shell's centre is the mean energy of the middle 80% of its filled states, over all its element's atoms, and its marks are the means around their 10% and 90% points. Its count includes its share of the bonds, so a formally empty shell has one too.", "What a shell has below the lowest energy that is counted, as in the 2s bands of N, O and F, is left out, so its count can be short.", "Energies are from the valence-band top, and states are counted down to −12 eV, or −17 for Rb 4p and Hg 5d. A shell may have gaps between its marks, so its centre is a mean and needn't be a level. Weight in a distant band can pull a mark far out, and the centre too.", "The shares of the highest filled and the lowest empty state are means over any states that are degenerate with them. Those within 0.3 eV can differ, since a flatter band nearby can outweigh that state.", "The rest of the states lies in shells that aren't named, such as most elements' outer s, or in no orbital, as between the atoms. Most metals' empty p shells aren't projected on, so their neighbours' counts and shares take in part of that weight.", "These states are calculated without spin–orbit coupling, which would split Hg 5d and Rb 4p.", "The remaining notes are on the crystal's structure and ground state.", "r²SCAN can choose the wrong magnetic order, or give one to a crystal that really has none."], "caution": "The crystal's structure or ground state is in some doubt; see the notes after the results.", "structure": {"cell": {"a": 3.719, "b": 4.811, "c": 10.993, "alpha": 90.15, "beta": 86.01, "gamma": 95.83}, "sites": [["Rb", "1a", 0, 0, 0], ["Li", "1b", 0, 0, 0.5], ["Hg", "2i", 0.5103, 0.497, 0.2975], ["F", "2i", 0.0435, 0.2655, 0.3703], ["F", "2i", 0.0281, 0.2809, 0.7817], ["F", "2i", 0.5088, 0.7803, 0.437], ["F", "2i", 0.4942, 0.7421, 0.8569]], "relaxed_in": "r²SCAN", "starting_structure": "a calculated one from the Alexandria database"}, "values": {"filled_shells": {"Rb 4p": {"electrons_per_atom": 6.0, "centre_eV": -7.76, "lower_mark_eV": -8.1, "upper_mark_eV": -7.1}, "Hg 5d": {"electrons_per_atom": 9.5, "centre_eV": -5.12, "lower_mark_eV": -6.3, "upper_mark_eV": -1.8}, "F 2p": {"electrons_per_atom": 5.6, "centre_eV": -2.33, "lower_mark_eV": -5.0, "upper_mark_eV": -1.2}}, "shares_within_0.3_eV_of_the_valence_band_top_percent": {"F 2p": 66, "Hg 5d": 32, "the rest": 2}, "shares_within_0.3_eV_of_the_conduction_band_bottom_percent": {"F 2p": 64, "Hg 5d": 34, "the rest": 2}, "shares_of_the_highest_filled_state_percent": {"F 2p": 67, "Hg 5d": 31, "the rest": 1}, "shares_of_the_lowest_empty_state_percent": {"F 2p": 63, "Hg 5d": 34, "the rest": 3}}, "ground_state": {"method": "r²SCAN", "program": "our DFT code", "energy_above_hull_meV_per_atom": 41, "magnetic_order": "antiferromagnetic"}, "repeats": [{"of": "the analysis of the shells", "report": ["Our own script projected VASP's r²SCAN states of our DFT code's structure on free atoms' orbitals, made orthogonal by Löwdin's method, so counts and shares are approximate.", "Filled states per atom, of the shells that this analysis covers, with their centre, and in brackets their mean energies around the 10% and the 90% mark: Rb 4p, 6.0 electrons at −7.76 eV (−8.11 to −7.13); Hg 5d, 9.5 electrons at −5.08 eV (−6.33 to −1.70); F 2p, 5.6 electrons at −2.32 eV (−5.00 to −1.24).", "Energies are from the valence-band top, and states are counted down to −12 eV, or −17 for Rb 4p and Hg 5d. A shell may have gaps between its marks, and a little weight in a distant band can pull either one far out.", "The highest energy at which Rb 4p holds most of the states is −7.50 eV, and the next band begins 0.55 eV above that."]}, {"of": "the analysis of the band edges", "report": ["Our own script projected VASP's r²SCAN states of our DFT code's structure on free atoms' orbitals, made orthogonal by Löwdin's method, so counts and shares are approximate.", "States within 0.3 eV of the valence-band top: 65% F 2p and 33% Hg 5d. The highest filled state itself is 66% F 2p and 32% Hg 5d.", "States within 0.3 eV of the conduction-band bottom: 63% F 2p and 34% Hg 5d. The lowest empty state itself is 62% F 2p, 35% Hg 5d and 3% in other orbitals.", "The analysis covers only Hg 5d and F 2p, so any other shell, such as the s of Rb, Li and Hg, counts among the other orbitals, however large its part."]}], "notes_on_the_results": {"notes": ["The highest energy at which Rb 4p holds most of the states is −7.46 eV, and the next band begins 0.50 eV above that.", "The remaining notes are on the crystal's structure and ground state.", "The crystal's relaxation moved far from the starting structure.", "At its size, the gap in r²SCAN is typically 20 to 40% too narrow, by our tests, and can be under half the real one."]}, "run_times": {"this_property": ["Our DFT code, r²SCAN single point with density of states (12 atoms, 144 k-points, 900-point k-mesh for the density of states, spin-polarised): 4.2 min on 16 vCPUs (Intel Xeon)."]}}